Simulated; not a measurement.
{"formula": "K3Sc2AlSe6", "space_group": "C2/m", "property": "refractive index and optical absorption", "method": {"name": "r²SCAN+rVV10 by independent particles, moved to HSE06's gap, without excitons, local fields, phonons or spin–orbit coupling", "program": "dft", "known_error": "In our tests on 54 crystals with direct gaps over 1.2 eV, it missed the refractive index measured below the gap by 3% on average, while Abbe numbers were about a quarter too high, and absorption near the edge was often only half the measured."}, "notes": ["The onsets share the error of HSE06's gap. In our tests on 150 semiconductors to which it gave 1 to 4 eV, HSE06 missed the measured gap by 0.3 eV on average, and was up to about 1 eV too narrow in ionic ones.", "The remaining notes are on the crystal's structure and ground state.", "The gap in r²SCAN+rVV10 is typically 20 to 30% too narrow, by our tests."], "caution": "Some of these results are doubtful; see the notes after them.", "structure": {"cell": {"a": 6.803, "b": 11.789, "c": 7.832, "beta": 106.87}, "sites": [["K", "2a", 0, 0, 0], ["K", "4g", 0, 0.3289, 0], ["Sc", "4h", 0, 0.1662, 0.5], ["Al", "2d", 0, 0.5, 0.5], ["Se", "4i", 0.2444, 0, 0.6938], ["Se", "8j", 0.224, 0.3399, 0.6922]], "relaxed_in": "r²SCAN+rVV10", "starting_structure": "a calculated one from the Alexandria database"}, "values": {"refractive_index_at_long_wavelengths": 2.41, "electronic_permittivity": 5.79, "refractive_index_at_589_nm": 2.61, "refractive_index_at_589_nm_by_polarisation": {"perpendicular to the ab plane": 2.41, "along b": 2.71, "along a": 2.71}, "birefringence_at_long_wavelengths": 0.18, "birefringence_at_589_nm": 0.293, "abbe_number": null, "onset_of_direct_absorption_at_1_per_μm_eV": 2.69, "onset_above_band_gap_eV": 0.46, "onset_of_direct_absorption_at_10_per_μm_eV": 3.08, "direct_absorption_at_589_nm_per_μm": 0, "efficiency_of_an_ideal_solar_cell_0.5_μm_thick_by_direct_absorption_percent": 7.2}, "ground_state": {"method": "r²SCAN+rVV10", "program": "dft", "energy_above_hull_meV_per_atom": 64, "magnetic_order": "none"}, "notes_on_the_results": {"notes": ["Every transition is moved up by 0.55 eV, which makes the least direct gap 2.68 eV, as in HSE06. The band gap in HSE06 is 2.23 eV, and without phonons nothing is absorbed between the two.", "The transition across r²SCAN+rVV10's least direct gap, at Γ, is allowed: its Kane energy 2|p|²/m is 2.41 eV, as a mean over polarisations. That is summed over the 2 transitions within about 0.03 eV of the lowest.", "Some polarisation reaches 1 per μm at 2.68 eV, and at 3.18 eV all of them do, a spread of 0.50 eV. The first polarisation lies along a and the last perpendicular to the ab plane, 89° apart.", "Up to 10 eV, the mean ε₂, smoothed by 0.1 eV, has peaks of 5.8 at 3.7 eV, 6.8 at 5.1 eV, 7.4 at 6.3 eV and 6.6 at 7.9 eV.", "The mean index rises by 0.2374 from 656 to 486 nm, for an Abbe number of 6.8, which doesn't count, since the crystal absorbs at or near those wavelengths.", "Sunlight (AM1.5G) offers 10.1 mA/cm² above the band gap of 2.23 eV, of which a film 500 nm thick on a mirror, with no reflection at its front, absorbs 4.1 by direct transitions. With only the radiative loss of a perfect absorber with that gap, a film's efficiency would be 7.2%. With so indirect a gap a real film also absorbs with a phonon's help, as silicon does, and could be far more efficient.", "Spin–orbit coupling, which is left out, narrows the least direct gap by 0.14 eV, and may move the onsets by as much."]}, "run_times": {"this_property": ["HSE06 single point with band energies (12 atoms, 36 k-points, bands at 5 k-points): 30 s on 16 vCPUs (Intel Xeon).", "r²SCAN+rVV10 single point with independent-particle optics (12 atoms, 4×4×4 k-mesh, 139 bands, k·p interpolation between the k-points): 2.3 min on 4 vCPUs (Intel Xeon).", "r²SCAN+rVV10 single point with independent-particle optics (12 atoms, 4×4×4 k-mesh, 1 k-point for the optics, 32 empty bands): 51 s on 4 vCPUs (Intel Xeon).", "Together these used 21 vCPU-minutes."]}}